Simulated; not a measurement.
{"material": "amorphous SiO₂/largely crystalline HfO₂ with an oxide layer of Th, at 10.9×10¹⁴ cations/cm²", "family": "thinner and thicker dipole layers between amorphous silica and largely crystalline hafnia", "design": {"dopant": "Th", "codopant": null, "share": 50, "cations": 12}, "added_cations_1e14_per_cm2": {"Th": 10.88}, "method": "Learned potentials made this structure. NEP89 quenched the two films, and PET-MAD relaxed them, and then, with every mass set to 25 u, melted the middle of the stack at 5000 K, held it at 3200 K for 4.5 ps, cooled it to 1400 K in 9 ps and then to 100 K, and relaxed it. r²SCAN at 500 eV (PAW, Γ point, dipole correction) then relaxed it for up to 12 steps, towards 0.12 eV/Å. Atoms tagged 0 stayed where the potentials put them, and those tagged 2 moved as one body. The undoped stacks' and crystalline oxides' values were calculated beforehand in the DFT code, with the same PAW files. A threshold shift is the vacuum step of a blank, which is the same stack with a layer of HfO₂, less this stack's. The blank's layer has as many cations as this one. What HSE06 adds to the blank is taken from a blank with eight. No cell was tested for whether bonds still join the silica to the hafnia.", "check_against_measurements": "At this dose the method failed its check. With La, Al and Y, mean shifts from the blank were 0.37 V off, where predicting no shift gives 0.29, though the three came out in the measured order. From the stack with no layer, which wasn't the check's zero, they were 0.20 V off. The measured values were interpolated or scaled from other doses, and the other elements and quantities are unchecked at this one. No measured shift was compared for Th.", "limits": "There is no silicon channel, gate metal or fixed charge, and the layer was put at the interface by hand. The potentials have no explicit long-range electrostatics. PET-MAD's energies favour large dipoles more than r²SCAN's do, so it probably exaggerates differences between layers. The slab's free faces can set its gap. The melt's height is fixed by an assumed volume for each oxide, which the added thickness mostly repeats.", "note": "This is one small glass. Its step scatters from glass to glass by 0.6 to 1.2 V, depending on the layer, so only the mean of many is a prediction. A state's shares are as the DFT code divides it among the atoms, and another division would give other shares.", "zero_of_the_shifts": "The blank only adds HfO₂ to HfO₂, which should shift nothing, yet its vacuum step lies 0.41 ± 0.05 V from that of the stack with no layer, for an unknown cause. So the zero of these shifts is unsure by about that much, and those from the blank were mostly more negative than the measured ones.", "threshold_shift_of_all_cells_V": {"mean": -0.515, "standard_error": 0.069, "cells": 127, "mean_from_the_stack_with_no_layer": -0.105}, "r2SCAN": {"vacuum_step_hafnia_less_silica_eV": -0.933, "slab_gap_eV": 4.223, "highest_filled_state_shares": {"Si": 0.0, "O": 0.92, "Hf": 0.02, "Th": 0.07}, "lowest_empty_state_shares": {"Si": 0.0, "O": 0.39, "Hf": 0.61, "Th": 0.0}, "threshold_shift_V": -0.415, "largest_force_left_eV_per_angstrom": 0.068, "dopants": {"Th": {"effective_coordination_number": 5.75, "oxygen_bond_angstrom": 2.34, "share_of_its_oxygens_on_Si": 0.28, "share_of_its_oxygens_on_Hf": 0.44}}, "Si_O_Si_bridges": 43, "oxygens_on_one_Si": 10, "O_O_bonds": 0}, "structure_from_the_learned_potentials": {"cell_angstrom": [10.5, 10.5, 31.0], "elements": "Si O Si Si Si O O O O Si O O Si O O O O O Si O O Si O O Si Si O Si O Si O O O O Si O O Si O Si O O O Si Si O Si Si Si O Si O O O Si O O O O O O O O Si O O O O O Si O O O Hf Hf Hf Hf Hf Hf O Hf O Hf O O O O O Hf Hf O O O O Hf O O O Hf O O O O O Hf O O O O Hf Hf Hf Hf O O O O O O O O Hf O Hf O O O Hf O O O O Hf O O O O Hf O Hf O O Hf O Th O O Th Th O O O Th O O O Th O Th Th Th O O Th O Th Th O O O O O O O O O O O Th O", "tags": "111101100011101111100011001001100010010001111001001111000110010000110111121221211111212122211222211112121211212212112211112112211122112222221222111111111111111111111111111111111111", "positions_angstrom": [[0.557, 8.204, 10.96], [0.6, 9.856, 10.846], [7.72, 8.872, 11.743], [2.678, 7.905, 9.086], [8.864, 7.868, 6.17], [5.551, 3.713, 12.164], [2.022, 7.639, 10.528], [5.533, 2.681, 6.508], [7.373, 4.471, 5.868], [2.384, 2.802, 8.723], [4.175, 8.628, 12.71], [9.209, 3.835, 10.181], [4.539, 4.844, 11.65], [10.433, 10.126, 8.398], [1.511, 8.923, 14.987], [8.96, 0.997, 9.718], [9.891, 7.672, 9.906], [3.226, 1.62, 9.476], [8.4, 7.496, 9.266], [9.747, 3.645, 5.219], [7.304, 3.575, 8.312], [9.928, 2.061, 5.599], [6.248, 7.379, 14.251], [0.372, 7.715, 12.449], [4.35, 5.27, 8.628], [6.373, 3.944, 7.018], [3.276, 9.389, 8.987], [0.784, 9.171, 7.386], [3.167, 4.187, 8.508], [1.815, 4.087, 13.07], [0.499, 4.192, 12.079], [6.188, 0.344, 5.489], [8.029, 0.079, 7.334], [1.421, 7.861, 8.072], [0.054, 3.214, 10.872], [2.064, 2.247, 7.26], [4.922, 0.519, 7.842], [4.914, 9.992, 12.184], [10.311, 8.581, 6.249], [8.949, 4.845, 6.0], [3.718, 6.763, 8.707], [3.012, 4.65, 12.099], [7.9, 3.176, 13.49], [8.522, 4.519, 8.88], [4.089, 0.261, 9.223], [1.906, 10.106, 6.703], [2.13, 1.106, 6.127], [9.842, 0.386, 10.986], [5.07, 1.144, 6.341], [5.334, 5.141, 7.359], [4.782, 7.351, 13.55], [6.47, 9.634, 12.41], [4.847, 10.454, 10.62], [7.951, 5.93, 9.477], [7.746, 10.481, 5.728], [3.649, 1.097, 5.543], [9.071, 6.394, 5.495], [4.961, 4.999, 10.091], [5.063, 6.231, 12.349], [9.815, 1.931, 7.228], [0.899, 1.515, 5.128], [5.974, 4.647, 14.66], [9.45, 4.824, 7.557], [9.256, 0.728, 8.167], [8.181, 7.773, 7.655], [7.981, 8.925, 5.289], [8.186, 7.522, 12.487], [8.837, 10.042, 11.891], [8.751, 1.072, 5.011], [1.219, 5.111, 15.984], [7.452, 8.479, 10.155], [1.103, 3.091, 9.652], [1.788, 6.51, 22.293], [7.068, 9.219, 25.559], [5.341, 6.049, 19.654], [8.818, 6.635, 24.46], [5.315, 1.383, 24.458], [3.463, 4.104, 22.101], [5.316, 6.633, 24.462], [4.074, 7.77, 19.628], [7.191, 4.654, 21.934], [5.282, 0.951, 22.326], [7.224, 0.391, 21.814], [4.612, 2.961, 18.39], [1.814, 0.014, 25.929], [3.022, 10.112, 16.741], [0.071, 5.226, 23.981], [1.585, 1.186, 22.348], [0.067, 9.222, 25.56], [1.816, 6.633, 24.465], [0.063, 10.476, 23.976], [0.157, 7.975, 20.884], [2.278, 9.304, 21.497], [3.564, 10.471, 23.974], [0.067, 3.97, 25.562], [7.067, 2.496, 24.17], [1.814, 2.82, 25.986], [6.208, 6.514, 21.681], [10.477, 5.655, 21.557], [0.034, 0.467, 20.413], [1.03, 5.813, 19.724], [8.818, 8.071, 25.987], [3.588, 5.325, 20.524], [5.316, 0.012, 25.931], [7.766, 7.686, 21.045], [0.067, 7.752, 24.17], [9.307, 9.448, 18.14], [8.916, 6.32, 20.012], [8.814, 0.012, 25.935], [3.456, 0.58, 21.502], [8.818, 1.384, 24.46], [3.567, 9.22, 25.558], [0.206, 9.751, 21.926], [1.816, 8.073, 25.989], [6.446, 9.389, 20.728], [9.004, 1.311, 22.414], [7.068, 10.47, 23.974], [3.566, 7.746, 24.173], [5.405, 3.879, 22.322], [8.717, 6.424, 22.425], [8.747, 5.573, 14.573], [5.411, 9.164, 18.989], [0.066, 2.504, 24.167], [4.036, 1.196, 17.639], [1.586, 8.16, 18.528], [7.067, 7.746, 24.171], [8.813, 5.262, 25.932], [2.189, 7.514, 20.492], [6.753, 7.486, 19.178], [8.659, 9.285, 21.937], [5.316, 2.82, 25.984], [3.562, 5.219, 23.978], [10.493, 2.408, 21.411], [7.092, 1.409, 15.388], [7.064, 5.22, 23.976], [3.565, 2.497, 24.171], [5.314, 5.261, 25.934], [3.565, 3.968, 25.562], [8.818, 2.821, 25.988], [1.814, 1.385, 24.456], [0.229, 2.842, 19.456], [5.317, 8.071, 25.985], [7.066, 3.968, 25.56], [1.816, 5.263, 25.941], [7.652, 9.885, 16.494], [10.372, 1.777, 11.622], [3.96, 0.067, 19.594], [2.3, 3.904, 18.939], [6.902, 2.736, 18.564], [7.394, 1.73, 20.398], [8.401, 7.537, 16.539], [4.031, 1.817, 15.71], [6.537, 6.19, 16.263], [3.31, 2.515, 20.883], [1.305, 3.963, 21.751], [8.69, 1.552, 17.44], [0.201, 0.83, 18.129], [8.982, 9.635, 14.86], [8.98, 2.956, 15.485], [5.611, 2.436, 14.127], [9.919, 7.733, 14.415], [7.661, 4.147, 16.907], [2.194, 1.886, 18.01], [7.413, 5.28, 12.924], [6.674, 4.551, 19.967], [9.966, 7.295, 18.318], [2.85, 7.88, 16.552], [3.778, 6.969, 14.74], [9.141, 3.967, 21.663], [2.507, 5.15, 16.959], [5.994, 0.467, 17.986], [0.406, 1.29, 15.797], [5.503, 8.509, 17.032], [5.009, 5.711, 17.786], [0.649, 6.66, 16.229], [1.458, 5.029, 14.361], [4.382, 0.658, 13.156], [2.148, 2.608, 13.57], [2.201, 0.625, 14.731], [0.192, 4.03, 16.558]]}, "structure_after_r2SCAN": {"cell_angstrom": [10.5, 10.5, 31.0], "elements": "Si O Si Si Si O O O O Si O O Si O O O O O Si O O Si O O Si Si O Si O Si O O O O Si O O Si O Si O O O Si Si O Si Si Si O Si O O O Si O O O O O O O O Si O O O O O Si O O O Hf Hf Hf Hf Hf Hf O Hf O Hf O O O O O Hf Hf O O O O Hf O O O Hf O O O O O Hf O O O O Hf Hf Hf Hf O O O O O O O O Hf O Hf O O O Hf O O O O Hf O O O O Hf O Hf O O Hf O Th O O Th Th O O O Th O O O Th O Th Th Th O O Th O Th Th O O O O O O O O O O O Th O", "tags": "111101100011101111100011001001100010010001111001001111000110010000110111121221211111212122211222211112121211212212112211112112211122112222221222111111111111111111111111111111111111", "positions_angstrom": [[0.565, 8.221, 10.948], [0.622, 9.88, 10.847], [7.729, 8.935, 11.727], [2.685, 7.91, 9.08], [8.864, 7.868, 6.17], [5.545, 3.739, 12.141], [2.03, 7.661, 10.518], [5.533, 2.681, 6.508], [7.373, 4.471, 5.868], [2.384, 2.802, 8.723], [4.219, 8.652, 12.637], [9.206, 3.85, 10.174], [4.556, 4.892, 11.638], [10.433, 10.126, 8.398], [1.558, 9.064, 14.944], [8.969, 1.02, 9.712], [9.901, 7.699, 9.883], [3.211, 1.618, 9.474], [8.402, 7.524, 9.271], [9.747, 3.645, 5.219], [7.304, 3.575, 8.312], [9.928, 2.061, 5.599], [6.282, 7.483, 14.213], [0.38, 7.691, 12.419], [4.35, 5.27, 8.628], [6.373, 3.944, 7.018], [3.282, 9.394, 8.968], [0.784, 9.171, 7.386], [3.167, 4.187, 8.508], [1.815, 4.191, 13.031], [0.497, 4.268, 12.039], [6.188, 0.344, 5.489], [8.029, 0.079, 7.334], [1.421, 7.861, 8.072], [0.062, 3.25, 10.861], [2.064, 2.247, 7.26], [4.922, 0.519, 7.842], [4.93, 10.04, 12.168], [10.311, 8.581, 6.249], [8.949, 4.845, 6.0], [3.718, 6.763, 8.707], [3.015, 4.738, 12.058], [8.004, 3.253, 13.431], [8.515, 4.534, 8.879], [4.084, 0.266, 9.22], [1.906, 10.106, 6.703], [2.13, 1.106, 6.127], [9.867, 0.419, 10.974], [5.07, 1.144, 6.341], [5.334, 5.141, 7.359], [4.818, 7.404, 13.522], [6.498, 9.736, 12.386], [4.855, 10.492, 10.606], [7.958, 5.95, 9.486], [7.746, 10.481, 5.728], [3.649, 1.097, 5.543], [9.071, 6.394, 5.495], [4.987, 5.026, 10.079], [5.103, 6.267, 12.336], [9.815, 1.931, 7.228], [0.899, 1.515, 5.128], [6.077, 4.71, 14.618], [9.45, 4.824, 7.557], [9.256, 0.728, 8.167], [8.181, 7.773, 7.655], [7.981, 8.925, 5.289], [8.201, 7.584, 12.445], [8.862, 10.084, 11.881], [8.751, 1.072, 5.011], [1.294, 5.291, 15.961], [7.457, 8.53, 10.137], [1.092, 3.109, 9.63], [1.873, 6.784, 22.263], [7.163, 9.492, 25.535], [5.432, 6.292, 19.64], [8.913, 6.907, 24.436], [5.41, 1.656, 24.434], [3.56, 4.344, 22.086], [5.41, 6.905, 24.438], [4.146, 7.999, 19.63], [7.276, 4.889, 21.909], [5.373, 1.197, 22.305], [7.313, 0.633, 21.793], [4.677, 3.13, 18.318], [1.909, 0.286, 25.905], [3.0, 10.308, 16.731], [0.166, 5.499, 23.957], [1.673, 1.442, 22.327], [0.162, 9.494, 25.536], [1.91, 6.906, 24.441], [0.158, 10.748, 23.952], [0.22, 8.245, 20.822], [2.352, 9.56, 21.478], [3.659, 10.743, 23.95], [0.162, 4.242, 25.538], [7.162, 2.769, 24.146], [1.909, 3.092, 25.962], [6.302, 6.757, 21.669], [10.572, 5.895, 21.54], [0.101, 0.704, 20.399], [1.113, 6.039, 19.699], [8.913, 8.343, 25.963], [3.702, 5.514, 20.486], [5.41, 0.284, 25.907], [7.856, 7.936, 21.034], [0.162, 8.024, 24.146], [9.42, 9.648, 18.036], [8.994, 6.539, 20.008], [8.909, 0.285, 25.911], [3.548, 0.83, 21.48], [8.912, 1.656, 24.436], [3.662, 9.492, 25.534], [0.276, 10.002, 21.91], [1.911, 8.346, 25.965], [6.522, 9.624, 20.731], [9.106, 1.556, 22.405], [7.163, 10.742, 23.95], [3.66, 8.018, 24.149], [5.503, 4.11, 22.339], [8.822, 6.695, 22.411], [8.8, 5.7, 14.516], [5.48, 9.389, 18.997], [0.161, 2.776, 24.143], [4.088, 1.369, 17.595], [1.66, 8.345, 18.471], [7.162, 8.019, 24.147], [8.908, 5.534, 25.908], [2.248, 7.791, 20.453], [6.844, 7.74, 19.161], [8.744, 9.536, 21.931], [5.411, 3.092, 25.96], [3.658, 5.491, 23.954], [10.593, 2.661, 21.408], [7.182, 1.572, 15.416], [7.159, 5.493, 23.952], [3.66, 2.769, 24.147], [5.409, 5.533, 25.91], [3.66, 4.24, 25.538], [8.913, 3.093, 25.964], [1.908, 1.658, 24.432], [0.38, 3.076, 19.468], [5.412, 8.343, 25.961], [7.162, 4.24, 25.536], [1.911, 5.535, 25.917], [7.695, 10.052, 16.461], [10.394, 1.812, 11.606], [4.026, 0.296, 19.574], [2.412, 4.133, 18.889], [6.958, 2.952, 18.545], [7.5, 1.975, 20.395], [8.453, 7.667, 16.52], [4.102, 1.938, 15.638], [6.61, 6.298, 16.207], [3.411, 2.75, 20.874], [1.41, 4.208, 21.771], [8.772, 1.82, 17.466], [0.26, 1.061, 18.137], [8.94, 9.733, 14.778], [9.09, 3.124, 15.471], [5.701, 2.501, 14.091], [9.955, 7.862, 14.394], [7.745, 4.349, 16.905], [2.266, 2.112, 17.95], [7.494, 5.334, 12.851], [6.74, 4.77, 19.957], [10.036, 7.474, 18.297], [2.966, 8.057, 16.543], [3.816, 7.053, 14.719], [9.24, 4.218, 21.657], [2.61, 5.366, 16.892], [6.072, 0.66, 17.969], [0.391, 1.467, 15.756], [5.502, 8.714, 17.016], [5.083, 5.923, 17.785], [0.705, 6.822, 16.194], [1.474, 5.132, 14.329], [4.394, 0.69, 13.158], [2.126, 2.708, 13.513], [2.221, 0.754, 14.715], [0.296, 4.219, 16.598]]}, "run_times": ["melt and quench of 2 cells with the learned potential PET-MAD, 64 runs (180 atoms): 2,198 to 5,347 s each on 4 vCPUs (AMD EPYC, Intel Xeon).", "r²SCAN relaxation, 127 runs (180 atoms): 214 to 1,680 s each on 16 vCPUs (AMD EPYC, Intel Xeon).", "HSE06 single point, 4 runs (180 atoms): 546 to 1,137 s each on 16 vCPUs (AMD EPYC, Intel Xeon)."]}